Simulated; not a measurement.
{"formula": "Fr2RbTaPo4", "space_group": "I-42m", "property": "effective masses", "method": {"name": "r²SCAN+rVV10 without spin–orbit coupling or phonons, as the bare bands' conductivity masses, averaged over each edge's carriers at 300 K", "program": "The DFT code and BoltzTraP2 26.3.1", "known_error": "Without spin–orbit coupling, masses in compounds of Tl, Pb, Bi, Po or At can be far off, and in our tests on two lead chalcogenides were about four times the measured ones or more."}, "notes": ["A carrier's mass is the harmonic mean over directions.", "The distance to the next band is the least at one k-point, among the states within 0.1 eV of the edge.", "Spin–orbit coupling on its heavy atoms can change the masses markedly.", "Spin–orbit coupling splits a degenerate valence top, and can make the holes' density-of-states mass lighter.", "Coordinates of k are in the reciprocal axes of the conventional cell.", "The remaining notes are on the crystal's structure and ground state.", "One compound that might be among its lowest competing phases, Ta₂₁Po₁₃ (structure by analogy, space group P6mm, with 136 atoms in its primitive cell), went uncalculated, so the energy above the hull may be too low.", "Nearly all the compounds of Fr and Po from which the hull is built are copies of like elements' compounds, so a missing competing phase is likelier than usual.", "Without spin–orbit coupling, the gap in r²SCAN+rVV10 of a compound of Pb, Bi or Po can be far wider than the real one, as it is in PbTe and Bi₂Te₃.", "With spin–orbit coupling a gap in r²SCAN+rVV10 is usually too narrow, so it needn't be nearer the real one than the gap without."], "values": {"electron_mass_mₑ": 0.89, "electron_masses_by_direction_mₑ": {"in the ab plane": 0.86, "along c": 0.96}, "electron_density_of_states_mass_mₑ": 1.1, "effective_density_of_conduction_states_at_300_K_per_cm3": 2.9e+19, "conduction_bottom_at": "zone-boundary point k = (1, 0, 0)", "distance_to_the_next_conduction_band_eV": 0.0, "hole_mass_mₑ": 1.0, "hole_masses_by_direction_mₑ": {"in the ab plane": 0.94, "along c": 1.2}, "hole_density_of_states_mass_mₑ": 1.6, "effective_density_of_valence_states_at_300_K_per_cm3": 5.1e+19, "valence_top_at": "zone-boundary point k = (1, 0, 0)", "distance_to_the_next_valence_band_eV": 0.0}, "structure": {"cell": {"a": 9.407, "c": 8.834}, "sites": [["Fr", "4c", 0, 0.5, 0], ["Rb", "2a", 0, 0, 0], ["Ta", "2b", 0, 0, 0.5], ["Po", "8i", 0.1665, 0.1665, 0.3232]], "relaxed_in": "r²SCAN+rVV10", "starting_structure": "a guess, made by putting other elements into another crystal's structure, with its cell estimated from like compounds, by learned potentials and a fit to DFT's volumes"}, "ground_state": {"method": "r²SCAN+rVV10", "program": "dft", "energy_above_hull_meV_per_atom": 27, "magnetic_order": "none"}, "notes_on_the_results": {"notes": ["Two bands meet at the valence top, to within 5 meV."]}, "run_times": {"this_property": ["r²SCAN+rVV10 single point with band energies, 2 runs (8 atoms, 3×3×3 k-mesh): 54 s (bands at 27 k-points) and 62 s (bands at 21 k-points) on 4 vCPUs (Intel Xeon).", "r²SCAN+rVV10 single point with band energies, 4 runs (8 atoms, 3×3×3 k-mesh): from 17 s (bands at 89 k-points) to 2.1 min (bands at 320 k-points) on 16 vCPUs, summing to 4.4 min.", "BoltzTraP2, band interpolation and Boltzmann transport (8 atoms, 5 bands, 210 irreducible k-points): 9 s on 4 vCPUs (AMD EPYC).", "Together these used 78 vCPU-minutes."]}}